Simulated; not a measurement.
{"formula": "K2Na2Eu4Ta2O13", "space_group": "C2/c", "property": "band gap and magnetic moments under pressure", "method": {"name": "r²SCAN, from cells of slightly less and more volume with the shape and atoms relaxed, at 0 K", "program": "dft", "known_error": "In our tests of r²SCAN on nine mostly stiff crystals without moments, the gap's dE/d ln V was on average 1.0 eV from the measured one and its dE/dP 7 meV per GPa, though a soft crystal's error per GPa can be many times that, and those tests say nothing of a magnet's slopes."}, "notes": ["The slopes leave out spin–orbit coupling, which can change them.", "The remaining notes are on the crystal's structure and ground state.", "r²SCAN puts Eu's filled 4f levels too high, which narrows the gap of a compound of divalent Eu or closes it, and its volume can be 5% too small. It also binds trivalent Eu too weakly, by about 0.6 eV for each Eu atom beyond its usual error, in our test against measurement.", "Beside the open 4f shell of trivalent Ce, Eu or Yb, the gap in r²SCAN usually opens at the 4f levels, and was 4 to 8 times too narrow in our tests on five oxides.", "r²SCAN can choose the wrong magnetic order, or give one to a crystal that really has none."], "caution": "Some of these results are doubtful; see the notes after them.", "structure": {"cell": {"a": 24.121, "b": 5.66, "c": 11.206, "beta": 116.6}, "sites": [["K", "8f", 0.2496, 0.0487, 0.1329], ["Na", "8f", 0.1586, 0.4652, 0.5236], ["Eu", "8f", 0.0627, 0.4663, 0.6743], ["Eu", "8f", 0.0627, 0.0416, 0.9485], ["Ta", "8f", 0.151, 0.0316, 0.2818], ["O", "4e", 0, 0.7417, 0.25], ["O", "8f", 0.001, 0.2508, 0.4786], ["O", "8f", 0.1021, 0.2298, 0.342], ["O", "8f", 0.1307, 0.1912, 0.6376], ["O", "8f", 0.1321, 0.2736, 0.1418], ["O", "8f", 0.1339, 0.2277, 0.8754], ["O", "8f", 0.2357, 0.0591, 0.3763]], "relaxed_in": "r²SCAN", "starting_structure": "a measured one from the Crystallography Open Database"}, "values": {"gap_slope_with_pressure_meV_per_GPa": 5.5, "gap_slope_with_log_volume_eV": -0.48, "least_direct_gap_slope_with_log_volume_eV": -0.51, "log_moment_slope_with_log_volume": 0.11, "hydrostatic_bulk_modulus_GPa": 87.6}, "ground_state": {"method": "r²SCAN", "program": "dft", "energy_above_hull_meV_per_atom": 0, "band_gap_eV": 0.42, "band_gap_with_spin_orbit_eV": 0.39, "magnetic_order": "ferromagnetic", "kind_of_order_is_decided_in_this_method": false}, "notes_on_the_results": {"notes": ["With 2% less and more volume (steps of 0.02 in ln V), and the shape and atoms relaxed, in the same magnetic order, the pressure changes by +1.84 and −1.66 GPa, which is a bulk modulus of 87.6 GPa. Each 1% of volume changes a by 0.43%, b by 0.24% and c by 0.26%, and the angles too.", "The r²SCAN gap changes by +9 meV when squeezed and by −10 meV when stretched, so dE/d ln V is −0.48 eV and dE/dP is 5.5 meV per GPa.", "The least direct gap changes by +10 meV when squeezed and by −10 meV when stretched, so its dE/d ln V is −0.51 eV and its dE/dP is 5.8 meV per GPa.", "The integral of the spin density's size, which is 1.11 μB per atom, changes by −0.22% when squeezed and by +0.23% when stretched, so d ln m/d ln V is 0.11. The net moment doesn't change.", "A slope of under 1 eV in the volume is within the method's error, so even its sign is unsure.", "The remaining notes are on the crystal's structure and ground state.", "Its Eu has a moment of about 6 μB, which marks it as trivalent, or nearly so. The real trivalent ion has no moment in its ground state, since its orbital moment, which is left out here, cancels its spin. r²SCAN also puts its one empty majority-spin 4f level at or just above the Fermi level, which closes any real gap or makes it far too narrow.", "The magnetic order is undecided, since the lowest states are too close to rank with confidence."]}, "run_times": {"this_property": ["r²SCAN relaxation in a fixed cell, 7 runs (46 atoms, 64 k-points, spin-polarised): from 2.8 min (4 steps) to 7.5 min (5 steps) on 16 vCPUs, summing to 32 min.", "r²SCAN single point with band energies, 3 runs (46 atoms, 64 k-points, bands at 27 k-points, spin-polarised): 91 s to 2.4 min each on 16 vCPUs (Intel Xeon), summing to 5.6 min.", "Together these used 9.9 vCPU-hours."]}}